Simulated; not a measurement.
{"formula": "Cs2AgFeCl6", "space_group": "Fm-3m", "property": "refractive index and optical absorption", "method": {"name": "r²SCAN+U+rVV10 by independent particles, moved to HSE06's gap, without excitons, local fields, phonons or spin–orbit coupling", "program": "dft", "known_error": "We have no test on magnets, and in our tests on 54 other crystals with direct gaps over 1.2 eV, it missed the refractive index measured below the gap by 3% on average."}, "notes": ["In a magnet one shift for all transitions is crude, and those within an ion's own shell, which colour many such crystals, are missing. Its magnetic order, with its orbitals, has less symmetry than the given structure, and so adds to any difference between polarisations. Domains, or warmth, would average that part out.", "The onsets share the error of HSE06's gap. In our tests on 44 magnetic insulators of 3d metals, HSE06 missed the measured gap, mostly an edge of absorption, by 0.7 eV on average, and was usually too wide.", "The remaining notes are on the crystal's structure and ground state.", "In our tests on five chlorides and bromides, the gap in r²SCAN with a U was up to 1.5 eV too narrow.", "r²SCAN+U+rVV10 can choose the wrong magnetic order, or give one to a crystal that really has none."], "caution": "Some of these results are doubtful; see the notes after them.", "structure": {"cell": {"a": 10.191}, "sites": [["Cs", "8c", 0.25, 0.25, 0.25], ["Ag", "4a", 0, 0, 0], ["Fe", "4b", 0.5, 0.5, 0.5], ["Cl", "24e", 0.2636, 0, 0]], "relaxed_in": "r²SCAN+U+rVV10 (U = 2.5 eV on Fe)", "starting_structure": "a calculated one from the Alexandria database"}, "values": {"refractive_index_at_long_wavelengths": 2.04, "electronic_permittivity": 4.16, "refractive_index_at_589_nm": 2.28, "abbe_number": null, "onset_of_direct_absorption_at_1_per_μm_eV": 2.59, "onset_above_band_gap_eV": 0.42, "onset_of_direct_absorption_at_10_per_μm_eV": 2.64, "direct_absorption_at_589_nm_per_μm": 0, "efficiency_of_an_ideal_solar_cell_0.5_μm_thick_by_direct_absorption_percent": 9.7}, "ground_state": {"method": "r²SCAN+U+rVV10", "program": "dft", "energy_above_hull_meV_per_atom": 0, "magnetic_order": "antiferromagnetic"}, "notes_on_the_results": {"notes": ["Every transition is moved up by 0.95 eV, which makes the least direct gap 2.17 eV, as in HSE06. That is also its band gap.", "The transition across r²SCAN+U+rVV10's least direct gap is forbidden or nearly so: its Kane energy 2|p|²/m is under 0.01 eV. The first transition at that point whose mean Kane energy is 1 eV or more lies 0.79 eV higher.", "Direct absorption that is under 1 per μm, but can still matter in a thick piece, begins at the least direct gap of 2.17 eV.", "The polarisations' onsets lie close together: their spread, from where one reaches 1 per μm to where all do, is 0.03 eV.", "Up to 9 eV, the mean ε₂, smoothed by 0.1 eV, has peaks of 7.0 at 3.0 eV, 2.3 at 4.2 eV and 1.2 at 6.5 eV.", "The mean index rises by 0.5139 from 656 to 486 nm, for an Abbe number of 2.5, which doesn't count, since the crystal absorbs at or near those wavelengths.", "Sunlight (AM1.5G) offers 11.2 mA/cm² above the band gap of 2.17 eV, of which a film 500 nm thick on a mirror, with no reflection at its front, absorbs 5.7. With only the radiative loss of a perfect absorber with that gap, a film's efficiency would be 9.7%.", "The order of its spins splits polarisations that the given structure makes alike, so the spread of the onsets is unsure, and the birefringence may owe something to that order.", "The remaining notes are on the crystal's structure and ground state.", "In its magnetic order, a distortion strains the crystal by up to 0.5% and shifts atoms by up to 0.02 Å, which is averaged out in the structure that is given."]}, "run_times": {"this_property": ["HSE06 single point with band energies (20 atoms, 18 k-points, bands at 6 k-points, spin-polarised): 39 s on 16 vCPUs (AMD EPYC).", "r²SCAN+U+rVV10 single point with independent-particle optics (20 atoms, 72 k-points, 200 bands, k·p interpolation between the k-points, spin-polarised): 72 s on 16 vCPUs (AMD EPYC).", "r²SCAN+U+rVV10 single point with independent-particle optics (20 atoms, 72 k-points, 1 k-point for the optics, 41 empty bands, spin-polarised): 32 s on 16 vCPUs (AMD EPYC).", "Together these used 38 vCPU-minutes."]}}